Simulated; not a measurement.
{"formula": "Zn17In2", "space_group": "R-3m", "property": "relaxed structure and formation energy", "method": {"name": "r²SCAN", "program": "dft", "known_error": "On alloys and other crystals with few anions or none in our tests, it missed measured formation enthalpies by 0.05 eV per atom and volumes by 1.5% on average. Its competing phases and elements may have used any of our builds. Put on one zero, their energies agreed within 0.13 meV per atom in nine of ten, but about one magnetic run in fifty ended in another state."}, "notes": ["A learned potential took the relaxation's first steps, and DFT finished it. No distortion of lower symmetry was looked for, except any that an order of spins or orbitals brings, so the crystal may be unstable against one.", "The hull is built from a list of measured and predicted phases of these elements, in the same method. Most of those were relaxed by a learned potential and then loosely by DFT, which in a few left the potential's cell as it was.", "The states at the Fermi level are averaged over about 0.1 eV.", "A label such as Zn1 counts that element's sites, in the structure's order.", "The formation energy is relative to hcp Zn and tetragonal In.", "Our list of phases has no other structure of this formula, so none was compared."], "values": {"formation_energy_eV_per_atom": 0.069, "energy_above_hull_meV_per_atom": 71, "cohesive_energy_eV_per_atom": 1.5, "band_gap_eV": 0.0, "states_at_fermi_level_per_eV_per_atom": 0.3, "unenhanced_sommerfeld_coefficient_mJ_per_K2_per_mol_of_atoms": 0.7, "density_g_per_cm3": 7.3, "volume_Å3_per_atom": 16.06, "magnetic_order": "none", "dimensions_of_bonding": 3, "is_polar": false, "nearest_neighbours_Å": {"Zn–Zn": 2.5, "Zn–In": 3.0}, "neighbours": {"Zn1": "13 Zn at 2.69 to 2.97 Å and 1 In at 3.00 Å", "Zn2": "10 Zn (4 at 2.50, 4 at 2.69 and 2 at 2.75 Å) and 2 In at 3.49 Å [distorted icosahedron]", "Zn3": "10 Zn at 2.50 to 2.97 Å and 2 In at 3.29 Å [distorted icosahedron]", "Zn4": "9 Zn at 2.66 to 2.87 Å and 3 In (1 at 3.09, 1 at 3.36 and 1 at 3.39 Å)", "In": "19 Zn at 3.00 to 3.49 Å"}, "shortest_distances_of_other_pairs_Å": {"In–In": 3.83}, "lowest_mixture_of_other_formulas": [{"formula": "Zn", "share_of_atoms": 0.842}, {"formula": "ZnIn2", "space_group": "Fm-3m", "share_of_atoms": 0.158, "formation_energy_eV_per_atom": -0.011, "structure_is_from": "Alexandria"}], "energy_above_that_mixture_meV_per_atom": 71}, "structure": {"cell": {"a": 9.185, "c": 12.528}, "sites": [["Zn", "6c", 0, 0, 0.1075], ["Zn", "9d", 0.5, 0, 0.5], ["Zn", "18f", 0.2885, 0, 0], ["Zn", "18h", 0.1639, 0.8361, 0.4794], ["In", "6c", 0, 0, 0.3472]], "relaxed_in": "r²SCAN", "before_relaxation": {"source": "a calculated one from the Alexandria database", "space_group": "R-3m", "cell": {"a": 9.421, "c": 12.571}, "sites": [["Zn", "6c", 0, 0, 0.1105], ["Zn", "9d", 0.5, 0, 0.5], ["Zn", "18f", 0.2872, 0, 0], ["Zn", "18h", 0.1641, 0.8359, 0.4768], ["In", "6c", 0, 0, 0.353]]}}, "notes_on_the_results": {"notes": ["The relaxed crystal is itself among the listed phases, one from Alexandria.", "No lower state came from starting with parallel spins.", "Its electrons could fill whole bands, but these overlap the next by at least 1.07 eV."]}, "run_times": {"relaxation_and_ground_state": ["The learned potential PET-MAD, first guess at the structure, which DFT may not use (19 atoms): 16 s on 4 vCPUs (AMD EPYC).", "r²SCAN single point, 2 runs (19 atoms): 15 s (108 k-points, light settings) and 25 s (32 k-points, spin-polarised) on 4 vCPUs (Intel Xeon).", "r²SCAN single point, 3 runs (19 atoms): from 6 s to 11 s (both of those: 108 k-points, spin-polarised, light settings) on 16 vCPUs, summing to 25 s.", "r²SCAN relaxation, 2 runs (19 atoms): 21 s (112 k-points, 11 steps) and 27 s (324 k-points, 6 steps) on 16 vCPUs (Intel Xeon).", "r²SCAN single point with band energies (19 atoms, 175 k-points, bands at 100 k-points): 12 s on 16 vCPUs (AMD EPYC).", "Together these used 26 vCPU-minutes."]}}